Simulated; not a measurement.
{"formula": "YbTaO4", "space_group": "P2/c", "property": "band gap and magnetic moments under pressure", "method": {"name": "r²SCAN, from cells of slightly less and more volume with the shape and atoms relaxed, at 0 K", "program": "dft", "known_error": "In our tests of r²SCAN on nine mostly stiff crystals without moments, the gap's dE/d ln V was on average 1.0 eV from the measured one and its dE/dP 7 meV per GPa, though a soft crystal's error per GPa can be many times that, and those tests say nothing of a magnet's slopes."}, "notes": ["The slopes leave out spin–orbit coupling, which can change them.", "The remaining notes are on the crystal's structure and ground state.", "r²SCAN binds trivalent Yb too weakly, by about 0.6 eV for each Yb atom beyond its usual error, and divalent YbCl₂ by 0.4, in our tests against measurement. It also puts Yb's filled 4f levels too high, which narrows the gap of a compound of divalent Yb or closes it.", "Beside the open 4f shell of trivalent Ce, Eu or Yb, the gap in r²SCAN usually opens at the 4f levels, and was 4 to 8 times too narrow in our tests on five oxides.", "With spin–orbit coupling a gap in r²SCAN is usually too narrow, so it needn't be nearer the real one than the gap without.", "r²SCAN can choose the wrong magnetic order, or give one to a crystal that really has none."], "caution": "The crystal's structure or ground state is in some doubt; see the notes after the results.", "structure": {"cell": {"a": 5.073, "b": 5.389, "c": 5.248, "beta": 96.17}, "sites": [["Yb", "2e", 0, 0.2346, 0.25], ["Ta", "2f", 0.5, 0.6994, 0.25], ["O", "4g", 0.2502, 0.0778, 0.5942], ["O", "4g", 0.2656, 0.4379, 0.9923]], "relaxed_in": "r²SCAN", "starting_structure": "a calculated one from the Materials Project"}, "values": {"gap_slope_with_pressure_meV_per_GPa": 8.9, "gap_slope_with_log_volume_eV": -1.32, "least_direct_gap_slope_with_log_volume_eV": -1.24, "log_moment_slope_with_log_volume": 0.01, "hydrostatic_bulk_modulus_GPa": 148}, "ground_state": {"method": "r²SCAN", "program": "dft", "energy_above_hull_meV_per_atom": 0, "band_gap_eV": 0.94, "band_gap_with_spin_orbit_eV": 0.78, "magnetic_order": "ferromagnetic", "kind_of_order_is_decided_in_this_method": false}, "notes_on_the_results": {"notes": ["With 2% less and more volume (steps of 0.02 in ln V), and the shape and atoms relaxed, in the same magnetic order, the pressure changes by +3.22 and −2.70 GPa, which is a bulk modulus of 148 GPa. Each 1% of volume changes a by 0.21%, b by 0.59% and c by 0.20%, and the angles too.", "The r²SCAN gap changes by +28 meV when squeezed and by −25 meV when stretched, so dE/d ln V is −1.32 eV and dE/dP is 8.9 meV per GPa.", "The least direct gap changes by +25 meV when squeezed and by −25 meV when stretched, so its dE/d ln V is −1.24 eV and its dE/dP is 8.3 meV per GPa.", "The integral of the spin density's size, which is 0.17 μB per atom, changes by −0.02% when squeezed and by +0.01% when stretched, so d ln m/d ln V is 0.01. The net moment doesn't change.", "The remaining notes are on the crystal's structure and ground state.", "The magnetic order is undecided, since the lowest states are too close to rank with confidence.", "The gap depends on the order: in r²SCAN and on the same k-points, another state, with opposed spins and no net moment, has a gap that is 0.11 eV wider."]}, "run_times": {"this_property": ["r²SCAN relaxation in a fixed cell, 9 runs (12 atoms, 280 k-points, spin-polarised): from 60 s (1 step) to 3.4 min (8 steps) on 16 vCPUs (AMD EPYC), summing to 22 min.", "r²SCAN single point with band energies, 3 runs (12 atoms, 280 k-points, spin-polarised): from 42 s (bands at 87 k-points) to 47 s (bands at 83 k-points) on 16 vCPUs (AMD EPYC), summing to 2.2 min.", "Together these used 6.5 vCPU-hours."]}}